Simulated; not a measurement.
{"formula": "ZrIr2Zn", "space_group": "P4/mmm", "property": "optical response and colour of a metal", "method": {"name": "r²SCAN", "program": "dft", "known_error": "In our tests on 21 metals, its reflectance near 633 nm missed the measured one by 4 percentage points in the median, but by 19 to 28 in copper, TiN and AuAl₂, and in an earlier test by 38 in VN."}, "notes": ["The spectrum is that of independent particles, without local fields or spin–orbit coupling. The free electrons' damping isn't calculated, but taken as 0.1 eV. The transitions between bands are smeared by 0.1 eV, and their lifetimes, which would smooth peaks and dips, are left out.", "A reflectance is a flat surface's at normal incidence, and the colour is that of its mirror reflection in daylight. They and ε are means over polarisations. The film is free-standing and has that mean ε, and the sunlight is AM1.5G. The sphere is far smaller than the wavelength, and a value for a range is a mean over photon energy. The dip is the lowest clear local minimum from 390 to 750 nm, and its place is only rough.", "The lowest plasmon is taken as the first energy at which ε₁ rises through zero with an ε₂ under 2, or under 5 if that zero is sharp. The strongest peak of energy loss can lie far higher. Over 8 eV ε₁ often grazes zero, so the plasmon can be many eV wide, and another zero could have counted. Its energy hasn't been tested against measurement."], "values": {"unscreened_plasma_energy_of_free_electrons_eV": 4.03, "least_unscreened_plasma_energy_over_polarisations_eV": 3.79, "polarisation_of_plasmon_and_onset": "along c", "lowest_plasmon_eV": 14.34, "interband_onset_eV": null, "reflectance_percent": {"450 nm": 54, "550 nm": 56, "633 nm": 56, "650 nm": 56}, "permittivity_at_633_nm": {"ε1": 10, "ε2": 29}, "dip_in_reflectance": {"wavelength_nm": 470, "reflectance_percent": 52}, "interband_ε2": {"0.5 eV": 13, "0.75 eV": 14, "1 eV": 22, "1.25 eV": 31, "1.5 eV": 31, "2 eV": 28, "3 eV": 29, "5 eV": 13}, "colour_CIELAB": {"L*": 79, "a*": 1, "b*": 1, "C*": 1}, "sunlight_absorbed_by_an_opaque_piece_percent": 45, "daylight_through_a_10_nm_film_percent": 16, "width_of_hyperbolic_range_eV": 0.0, "absorption_of_a_small_sphere_in_water_um2_per_um3": {"400 to 700 nm": 8.2, "700 to 1350 nm": 3.0}, "mean_interband_ε2_from_800_to_2500_nm": 23}, "structure": {"cell": {"a": 4.179, "c": 3.551}, "sites": [["Zr", "1a", 0, 0, 0], ["Ir", "2e", 0, 0.5, 0.5], ["Zn", "1c", 0.5, 0.5, 0]], "relaxed_in": "r²SCAN", "starting_structure": "a calculated one from the Open Quantum Materials Database"}, "ground_state": {"method": "r²SCAN", "program": "dft", "energy_above_hull_meV_per_atom": 0, "magnetic_order": "none"}, "notes_on_the_results": {"notes": ["The free electrons' plasma energy is 4.03 eV (3.8 across c and 4.5 along c). The plasmon is given for light polarised along c, where the crystal conducts best. That polarisation's ε₁ first rises through zero at 0.63 eV, but with an ε₂ of 14 that is too damped to count as a plasmon. The lowest zero that is sharp, or has little loss, is the plasmon at 14.34 eV.", "Up to 8 eV, the mean ε₂ of the transitions between bands has local peaks of 33 at 1.4 eV and 29 at 3.0 eV. For light polarised along c, the ε₂ of the transitions between bands is already over 1 at 0.3 eV, the lowest energy that is looked at, so no onset is given. A clear window, in which it stays under 1 just above the plasmon, is looked for only where the plasmon lies under 5 eV.", "At 633 nm, depending on the polarisation, it reflects 53% across c and 62% along c, a contrast of 9 points.", "The absorption of a small sphere of it in water has no strong, clear peak between 0.5 and 5 eV, but rises to 41 μm² per μm³ by 5 eV. The sphere's plasmon needs ε₁ near −3.5 and a small ε₂.", "From 2.03 eV to 2.49 eV, ε₁ is negative for one polarisation and positive for another, and that is the widest of several such stretches. But to count as hyperbolic it has to be larger in size than ε₂ in both, and no such range is 0.05 eV wide. Within that stretch it comes nearest at 2.32 eV, where ε is 12 + 26i across c and −3.4 + 25i along c."]}, "run_times": {"this_property": ["r²SCAN single point with independent-particle optics (4 atoms, 972 k-points, 66 bands, k·p interpolation between the k-points): 34 s on 4 vCPUs (AMD EPYC)."]}}